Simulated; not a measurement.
{"pair": "La–Hf", "atomic_numbers": [57, 72], "series": ["Short-range repulsion between La and another atom", "Short-range repulsion between Hf and another atom"], "about": "The energy of two neutral atoms as they're pushed together, over that of the separate atoms in the same method. It sets how an ion scatters and slows in plasma etching, sputtering and implantation. Each value is that of the lowest electronic state found with the nuclei at rest. A real collision can be too fast to stay in that state, and can eject electrons, and in a solid the neighbours change the last few eV.", "method": "All-electron calculations in PySCF, spin-unrestricted, with scalar relativity (spin-free X2C), Gaussian nuclei, density fitting and no spin–orbit coupling. The basis is Dyall's uncontracted all-electron triple-zeta one, to which we added even-tempered diffuse functions, and d and f functions in its gaps. It has no counterpoise correction. Of the functionals, r²SCAN is the main one, and only ωB97M-V has a term for dispersion.", "search": "At each distance r²SCAN searched the spins and the numbers of filled σ, π, δ and φ orbitals, in the like double-zeta basis, with real orbitals and the symmetry C2v. It moved one electron at a time, tried the neighbouring distances' configurations and orbitals, and tried opposite spins on the two atoms. The other methods ranked up to twelve of its configurations within 2 eV of its lowest, in that basis. Its own lowest few and each of theirs were then run in the triple-zeta basis, where each method gives its lowest. They all start from r²SCAN's orbitals, so they can miss a state that it puts higher or lacks, as where Hartree–Fock would part the two spins further, or slide into another of the same symmetry. No solution's stability was tested, so one may be a saddle point, and too high. For each free atom, up to eight within 2 eV were run in every method. A d-block atom was also run from every high-spin filling of its s and d orbitals, and of their hybrids. Under about 100 eV, Hartree–Fock then made a like search of its own for the pair, and gives the lower of its two results. MP2 and CCSD(T) weren't run on that search's states.", "correlated_methods": "CCSD(T) is unrestricted MP2 in the triple-zeta basis, plus the difference between CCSD(T) and MP2 in the double-zeta one, without its highest empty orbitals. For the pair it's the lowest over the configurations that are lowest in r²SCAN, ωB97M-V or MP2. A run with an amplitude over 0.6 has broken down, and isn't counted, for the pair or for an atom. CCSD(T) also needs the same Hartree–Fock determinant in both bases. So under 100 eV it isn't given where a jump in the difference between their MP2 correlation energies suggests otherwise, as at about 0.2% of points. MP2 and CCSD(T) correlate the outer 35 of the 129 electrons, and are given only at distances where a gap still lies between those and the rest. In MP2 tests of four heavy pairs that freeze shallow shells, that raised the repulsion by up to 4% at 20 to 110 eV, and by up to 16% at a few eV.", "formulas": "ZBL, Kr–C and Molière aren't calculations of this pair. They're the general screened Coulomb formulas that simulators of sputtering and implantation use, with the last two on Firsov's screening length, as in SDTrimSP's manual (Mutzke et al., report IPP 2019-02).", "numerical_checks": "A sample of 89 pairs was searched again, about twice as widely. Atoms with open d shells are the hardest to search, and there is one such atom in 39 of those pairs, and two in 14. Of the sample's 1845 distances, the second search was over 0.05 eV lower at 5 (at worst by 0.08 eV, for Mg–La at 2.2 Å, or 4% of its energy of 2.11 eV), and the first at 4 (at worst by 0.12 eV, for Br–Zr at 2 Å, or 7.1% of its energy of -1.67 eV). At 24 test geometries of 12 pairs, a much finer grid, exact integrals on the same density, and dropping fewer nearly dependent functions each moved r²SCAN's repulsion by at most 0.004 eV, and at most 0.7%.", "lab_check": "This sort of pair hasn't been checked against measurements, which we have only for pairs of noble gases. Pairs of noble gases missed our check against 26 curves of 14 pairs, which were fitted to the scattering of fast beams between 1954 and 1974, and mostly come from one review (Leonas, Sov. Phys. Usp. 15, 266 (1973)). At the middles of those curves, from 0.4 to 78 eV, r²SCAN's closest approach is off by a mean 5.4% (the mark was 5%, the signed mean is +3.7% and the worst 13%), CCSD(T)'s by 5.4% and the ZBL formula's by 9.7%. In its changes between pairs, of a mean 0.61 Å, r²SCAN is off by 21% (the mark was a third), with the right sign in 219 of the 222 over 0.1 Å.", "doubts": ["CCSD(T) puts the free La atom's configuration that is lowest in r²SCAN 0.4 eV over another. So the two methods' curves end in unlike atoms, and r²SCAN's last few eV are less sure, as are the formulas' errors against them.", "All the methods lack spin–orbit coupling, which is strong in Hf. In rough tests of six pairs with W, Pt, Pb or Bi (smeared r²SCAN without spin, in the double-zeta basis), it raised the repulsion by 8 to 48% at 2 to 5 eV, and moved it by up to 5% near 35 eV, and by at most 0.6% over 200 eV. So the last few eV are probably too low, and the free atom's spin needn't be the real one's.", "Some of these results are doubtful; see the notes after them."], "free_atoms_in_r²SCAN": {"La": {"spin": 3, "highest_filled_level_eV": -2.94, "spin_in_other_methods": {"LDA": 1, "PBE0": 1, "ωB97M-V": 1, "MP2": 1, "CCSD(T)": 1}}, "Hf": {"spin": 2, "highest_filled_level_eV": -3.78}}, "energies_eV": [{"distance_Å": 0.4, "r²SCAN": 8573.4, "LDA": 8554.0, "PBE0": 8568.9, "ωB97M-V": 8573.9, "Hartree–Fock": 8580.2, "MP2": 8580.7, "CCSD(T)": 8581.6, "ZBL": 9739.3, "Kr–C": 8444.2, "Molière": 10264.5}, {"distance_Å": 0.45, "r²SCAN": 5905.1, "LDA": 5890.0, "PBE0": 5902.7, "ωB97M-V": 5906.9, "Hartree–Fock": 5913.6, "ZBL": 6853.0, "Kr–C": 5863.8, "Molière": 7403.4}, {"distance_Å": 0.5, "r²SCAN": 4209.2, "LDA": 4196.6, "PBE0": 4208.0, "ωB97M-V": 4211.7, "Hartree–Fock": 4219.5, "ZBL": 4933.1, "Kr–C": 4165.0, "Molière": 5419.8}, {"distance_Å": 0.6, "r²SCAN": 2289.1, "LDA": 2279.3, "PBE0": 2289.4, "ωB97M-V": 2292.4, "Hartree–Fock": 2303.5, "ZBL": 2694.8, "Kr–C": 2216.1, "Molière": 2998.4}, {"distance_Å": 0.7, "r²SCAN": 1301.1, "LDA": 1293.0, "PBE0": 1302.5, "ωB97M-V": 1304.8, "Hartree–Fock": 1317.6, "MP2": 1308.9, "CCSD(T)": 1312.8, "ZBL": 1552.1, "Kr–C": 1243.4, "Molière": 1709.2}, {"distance_Å": 0.8, "r²SCAN": 769.4, "LDA": 762.2, "PBE0": 771.1, "ωB97M-V": 772.5, "Hartree–Fock": 786.5, "MP2": 771.8, "CCSD(T)": 777.8, "ZBL": 930.1, "Kr–C": 724.2, "Molière": 995.1}, {"distance_Å": 0.9, "r²SCAN": 472.8, "LDA": 466.7, "PBE0": 474.6, "ωB97M-V": 475.6, "Hartree–Fock": 489.2, "MP2": 474.5, "CCSD(T)": 480.0, "ZBL": 575.4, "Kr–C": 433.3, "Molière": 588.6}, {"distance_Å": 1.0, "r²SCAN": 298.2, "LDA": 292.8, "PBE0": 299.9, "ωB97M-V": 300.7, "Hartree–Fock": 313.6, "MP2": 299.4, "CCSD(T)": 304.4, "ZBL": 365.7, "Kr–C": 264.3, "Molière": 352.6}, {"distance_Å": 1.1, "r²SCAN": 190.6, "LDA": 185.9, "PBE0": 192.0, "ωB97M-V": 192.7, "Hartree–Fock": 204.2, "MP2": 191.4, "CCSD(T)": 195.7, "ZBL": 238.0, "Kr–C": 163.6, "Molière": 213.3}, {"distance_Å": 1.2, "r²SCAN": 123.2, "LDA": 119.3, "PBE0": 124.5, "ωB97M-V": 125.4, "Hartree–Fock": 135.1, "MP2": 124.1, "CCSD(T)": 127.8, "ZBL": 158.2, "Kr–C": 102.3, "Molière": 130.1}, {"distance_Å": 1.3, "r²SCAN": 80.37, "LDA": 77.16, "PBE0": 81.61, "ωB97M-V": 82.43, "Hartree–Fock": 90.84, "MP2": 81.16, "CCSD(T)": 84.36, "ZBL": 107.2, "Kr–C": 64.6, "Molière": 79.95}, {"distance_Å": 1.4, "r²SCAN": 52.02, "LDA": 49.28, "PBE0": 53.09, "ωB97M-V": 53.87, "Hartree–Fock": 61.17, "MP2": 52.68, "CCSD(T)": 55.48, "ZBL": 73.94, "Kr–C": 41.06, "Molière": 49.4}, {"distance_Å": 1.5, "r²SCAN": 33.61, "LDA": 30.96, "PBE0": 34.32, "ωB97M-V": 34.91, "Hartree–Fock": 41.47, "MP2": 33.95, "CCSD(T)": 36.42, "ZBL": 51.81, "Kr–C": 26.25, "Molière": 30.69}, {"distance_Å": 1.6, "r²SCAN": 21.19, "LDA": 18.75, "PBE0": 21.68, "ωB97M-V": 22.29, "Hartree–Fock": 27.99, "MP2": 21.32, "CCSD(T)": 23.52, "ZBL": 36.81, "Kr–C": 16.87, "Molière": 19.15}, {"distance_Å": 1.8, "r²SCAN": 7.158, "LDA": 5.031, "PBE0": 7.36, "ωB97M-V": 7.876, "Hartree–Fock": 12.43, "MP2": 6.983, "CCSD(T)": 8.648, "ZBL": 19.26, "Kr–C": 7.044, "Molière": 7.538}, {"distance_Å": 2.0, "r²SCAN": 1.021, "LDA": -0.771, "PBE0": 1.129, "ωB97M-V": 1.46, "Hartree–Fock": 5.115, "MP2": 0.843, "CCSD(T)": 1.908, "ZBL": 10.47, "Kr–C": 2.98, "Molière": 3.005}, {"distance_Å": 2.2, "r²SCAN": -1.584, "LDA": -3.172, "PBE0": -1.617, "ωB97M-V": -1.244, "Hartree–Fock": 1.97, "MP2": -1.963, "CCSD(T)": -1.14, "ZBL": 5.857, "Kr–C": 1.274, "Molière": 1.21}, {"distance_Å": 2.4, "r²SCAN": -2.419, "LDA": -3.849, "PBE0": -2.445, "ωB97M-V": -1.998, "Hartree–Fock": 0.733, "MP2": -2.776, "CCSD(T)": -2.18, "ZBL": 3.346, "Kr–C": 0.549, "Molière": 0.491}], "closest_approach": {"about": "The turning point of a head-on collision with that energy in the centre-of-mass frame, by interpolating each method's energies.", "values": [{"energy_eV": 1, "distance_Å": {"r²SCAN": 2.001, "LDA": 1.918, "PBE0": 2.007, "ωB97M-V": 2.024, "Hartree–Fock": 2.338, "MP2": 1.992, "CCSD(T)": 2.044, "ZBL": 2.85, "Kr–C": 2.257, "Molière": 2.242}, "formulas'_errors_in_%_of_r²SCAN's_distance": {"ZBL": 42.4, "Kr–C": 12.8, "Molière": 12.0}, "of_the_methods_but_Hartree–Fock": {"spread_in_%_of_r²SCAN's_distance": 6.3, "against_ZBL": "all stop the atoms closer together"}}, {"energy_eV": 3, "distance_Å": {"r²SCAN": 1.915, "LDA": 1.853, "PBE0": 1.921, "ωB97M-V": 1.934, "Hartree–Fock": 2.113, "MP2": 1.91, "CCSD(T)": 1.955, "ZBL": 2.44, "Kr–C": 1.998, "Molière": 2.0}, "formulas'_errors_in_%_of_r²SCAN's_distance": {"ZBL": 27.4, "Kr–C": 4.3, "Molière": 4.4}, "of_the_methods_but_Hartree–Fock": {"spread_in_%_of_r²SCAN's_distance": 5.3, "against_ZBL": "all stop the atoms closer together"}}, {"energy_eV": 10, "distance_Å": {"r²SCAN": 1.744, "LDA": 1.707, "PBE0": 1.748, "ωB97M-V": 1.758, "Hartree–Fock": 1.851, "MP2": 1.741, "CCSD(T)": 1.774, "ZBL": 2.016, "Kr–C": 1.719, "Molière": 1.739}, "formulas'_errors_in_%_of_r²SCAN's_distance": {"ZBL": 15.6, "Kr–C": -1.4, "Molière": -0.3}, "of_the_methods_but_Hartree–Fock": {"spread_in_%_of_r²SCAN's_distance": 3.8, "against_ZBL": "all stop the atoms closer together"}}, {"energy_eV": 30, "distance_Å": {"r²SCAN": 1.525, "LDA": 1.507, "PBE0": 1.53, "ωB97M-V": 1.534, "Hartree–Fock": 1.583, "MP2": 1.527, "CCSD(T)": 1.545, "ZBL": 1.662, "Kr–C": 1.47, "Molière": 1.505}, "formulas'_errors_in_%_of_r²SCAN's_distance": {"ZBL": 8.9, "Kr–C": -3.6, "Molière": -1.3}, "of_the_methods_but_Hartree–Fock": {"spread_in_%_of_r²SCAN's_distance": 2.5, "against_ZBL": "all stop the atoms closer together"}}, {"energy_eV": 100, "distance_Å": {"r²SCAN": 1.249, "LDA": 1.241, "PBE0": 1.252, "ωB97M-V": 1.254, "Hartree–Fock": 1.276, "MP2": 1.251, "CCSD(T)": 1.259, "ZBL": 1.318, "Kr–C": 1.205, "Molière": 1.254}, "formulas'_errors_in_%_of_r²SCAN's_distance": {"ZBL": 5.6, "Kr–C": -3.5, "Molière": 0.4}, "of_the_methods_but_Hartree–Fock": {"spread_in_%_of_r²SCAN's_distance": 1.5, "against_ZBL": "all stop the atoms closer together"}}, {"energy_eV": 300, "distance_Å": {"r²SCAN": 0.999, "LDA": 0.995, "PBE0": 1.0, "ωB97M-V": 1.001, "Hartree–Fock": 1.01, "MP2": 1.0, "CCSD(T)": 1.003, "ZBL": 1.045, "Kr–C": 0.974, "Molière": 1.032}, "formulas'_errors_in_%_of_r²SCAN's_distance": {"ZBL": 4.7, "Kr–C": -2.5, "Molière": 3.3}, "of_the_methods_but_Hartree–Fock": {"spread_in_%_of_r²SCAN's_distance": 0.9, "against_ZBL": "all stop the atoms closer together"}}, {"energy_eV": 1000, "distance_Å": {"r²SCAN": 0.749, "LDA": 0.748, "PBE0": 0.749, "ωB97M-V": 0.75, "Hartree–Fock": 0.752, "MP2": 0.75, "CCSD(T)": 0.751, "ZBL": 0.785, "Kr–C": 0.74, "Molière": 0.799}, "formulas'_errors_in_%_of_r²SCAN's_distance": {"ZBL": 4.8, "Kr–C": -1.3, "Molière": 6.7}, "of_the_methods_but_Hartree–Fock": {"spread_in_%_of_r²SCAN's_distance": 0.5, "against_ZBL": "all stop the atoms closer together"}}, {"energy_eV": 3000, "distance_Å": {"r²SCAN": 0.554, "LDA": 0.554, "PBE0": 0.554, "ωB97M-V": 0.554, "Hartree–Fock": 0.555, "ZBL": 0.582, "Kr–C": 0.551, "Molière": 0.6}, "formulas'_errors_in_%_of_r²SCAN's_distance": {"ZBL": 4.9, "Kr–C": -0.6, "Molière": 8.2}, "of_the_methods_but_Hartree–Fock": {"spread_in_%_of_r²SCAN's_distance": 0.1, "against_ZBL": "all stop the atoms closer together"}}]}, "momentum_transfer_cross_section": {"about": "The classical scattering integral of 1 − cos θ over the impact area, at that energy in the centre-of-mass frame, by our own quadrature. A calculated curve counts only where it's positive, so the pair's attraction is left out. The nuclear stopping is the energy that the moving atom loses to one at rest, integrated over the impact area, and so is that area times half its loss in a head-on collision. It's for the elements' mean masses, and leaves out electronic stopping.", "values": [{"energy_eV": 100, "area_Å²": {"r²SCAN": 5.6, "LDA": 5.52, "PBE0": 5.63, "ωB97M-V": 5.65, "MP2": 5.62, "CCSD(T)": 5.71, "ZBL": 6.25, "Kr–C": 5.13, "Molière": 5.49}, "formulas'_errors_in_%_of_r²SCAN's_area": {"ZBL": 11.7, "Kr–C": -8.3, "Molière": -1.9}, "nuclear_stopping": {"La on Hf": {"energy_in_the_laboratory_eV": 178, "eV_Å²": {"r²SCAN": 490.0, "ZBL": 547.0}}, "Hf on La": {"energy_in_the_laboratory_eV": 228, "eV_Å²": {"r²SCAN": 630.0, "ZBL": 703.0}}}}, {"energy_eV": 300, "area_Å²": {"r²SCAN": 3.66, "LDA": 3.63, "PBE0": 3.68, "ωB97M-V": 3.68, "MP2": 3.67, "CCSD(T)": 3.71, "ZBL": 4.0, "Kr–C": 3.44, "Molière": 3.8}, "formulas'_errors_in_%_of_r²SCAN's_area": {"ZBL": 9.0, "Kr–C": -6.3, "Molière": 3.8}, "nuclear_stopping": {"La on Hf": {"energy_in_the_laboratory_eV": 533, "eV_Å²": {"r²SCAN": 962.0, "ZBL": 1050.0}}, "Hf on La": {"energy_in_the_laboratory_eV": 685, "eV_Å²": {"r²SCAN": 1240.0, "ZBL": 1350.0}}}}, {"energy_eV": 1000, "area_Å²": {"r²SCAN": 2.12, "LDA": 2.11, "PBE0": 2.12, "ωB97M-V": 2.12, "MP2": 2.12, "CCSD(T)": 2.13, "ZBL": 2.32, "Kr–C": 2.05, "Molière": 2.36}, "formulas'_errors_in_%_of_r²SCAN's_area": {"ZBL": 9.3, "Kr–C": -3.4, "Molière": 11.3}, "nuclear_stopping": {"La on Hf": {"energy_in_the_laboratory_eV": 1778, "eV_Å²": {"r²SCAN": 1860.0, "ZBL": 2030.0}}, "Hf on La": {"energy_in_the_laboratory_eV": 2285, "eV_Å²": {"r²SCAN": 2380.0, "ZBL": 2610.0}}}}, {"energy_eV": 3000, "area_Å²": {"r²SCAN": 1.2, "LDA": 1.2, "PBE0": 1.2, "ωB97M-V": 1.2, "ZBL": 1.31, "Kr–C": 1.18, "Molière": 1.39}, "formulas'_errors_in_%_of_r²SCAN's_area": {"ZBL": 9.7, "Kr–C": -1.9, "Molière": 16.1}, "nuclear_stopping": {"La on Hf": {"energy_in_the_laboratory_eV": 5335, "eV_Å²": {"r²SCAN": 3150.0, "ZBL": 3450.0}}, "Hf on La": {"energy_in_the_laboratory_eV": 6855, "eV_Å²": {"r²SCAN": 4040.0, "ZBL": 4430.0}}}}]}, "electronic_states": {"about": "In r²SCAN. The screening is the energy as a share of the bare nuclei's repulsion. The spin is the excess of electrons with one spin over those with the other, or 2S. Where S² is well over S(S + 1), the determinant mixes several spin states, and its spin needn't be the true ground state's. Other methods' spins are given where their lowest configuration's differs. A dipole is positive if the second atom's end is. The next configuration's energy is over the lowest's, and is given only where one that was run lies within 1 eV. It has to differ in its numbers of σ, π, δ or φ electrons, or of doubly filled orbitals.", "values": [{"distance_Å": 0.4, "screening": 0.058, "electrons": "45 σ, 52 π, 24 δ, 8 φ", "spin": 1, "S²": 0.75, "highest_filled_level_eV": -2.82, "dipole_D": 1.15, "next_configuration_eV": 0.37, "starts_tried": 6}, {"distance_Å": 0.45, "screening": 0.045, "electrons": "45 σ, 52 π, 24 δ, 8 φ", "spin": 1, "S²": 0.75, "highest_filled_level_eV": -4.71, "dipole_D": 2.2, "starts_tried": 7}, {"distance_Å": 0.5, "screening": 0.0356, "electrons": "45 σ, 52 π, 24 δ, 8 φ", "spin": 1, "S²": 0.75, "highest_filled_level_eV": -4.02, "dipole_D": 1.65, "starts_tried": 16}, {"distance_Å": 0.6, "screening": 0.0232, "electrons": "46 σ, 52 π, 24 δ, 7 φ", "spin": 1, "S²": 0.75, "highest_filled_level_eV": -3.74, "dipole_D": -2.95, "starts_tried": 17}, {"distance_Å": 0.7, "screening": 0.0154, "electrons": "46 σ, 53 π, 24 δ, 6 φ", "spin": 1, "S²": 1.79, "highest_filled_level_eV": -2.74, "dipole_D": -5.58, "spin_in_other_methods": {"LDA": 3, "PBE0": 3, "ωB97M-V": 3, "Hartree–Fock": 3, "MP2": 3, "CCSD(T)": 3}, "next_configuration_eV": 0.38, "starts_tried": 26}, {"distance_Å": 0.8, "screening": 0.0104, "electrons": "46 σ, 55 π, 24 δ, 4 φ", "spin": 1, "S²": 0.98, "highest_filled_level_eV": -3.52, "dipole_D": -6.44, "spin_in_other_methods": {"Hartree–Fock": 3}, "next_configuration_eV": 0.31, "starts_tried": 18}, {"distance_Å": 0.9, "screening": 0.0072, "electrons": "46 σ, 55 π, 24 δ, 4 φ", "spin": 1, "S²": 0.76, "highest_filled_level_eV": -3.57, "dipole_D": -6.1, "starts_tried": 16}, {"distance_Å": 1.0, "screening": 0.00505, "electrons": "46 σ, 55 π, 24 δ, 4 φ", "spin": 1, "S²": 0.76, "highest_filled_level_eV": -3.31, "dipole_D": -5.07, "starts_tried": 14}, {"distance_Å": 1.1, "screening": 0.00355, "electrons": "46 σ, 55 π, 24 δ, 4 φ", "spin": 1, "S²": 0.76, "highest_filled_level_eV": -3.26, "dipole_D": -3.78, "next_configuration_eV": 0.23, "starts_tried": 18}, {"distance_Å": 1.2, "screening": 0.0025, "electrons": "47 σ, 54 π, 24 δ, 4 φ", "spin": 3, "S²": 3.76, "highest_filled_level_eV": -4.02, "dipole_D": -1.48, "next_configuration_eV": 0.74, "starts_tried": 59}, {"distance_Å": 1.3, "screening": 0.00177, "electrons": "48 σ, 54 π, 23 δ, 4 φ", "spin": 3, "S²": 3.76, "highest_filled_level_eV": -3.8, "dipole_D": -1.18, "next_configuration_eV": 0.39, "starts_tried": 64}, {"distance_Å": 1.4, "screening": 0.00123, "electrons": "48 σ, 54 π, 23 δ, 4 φ", "spin": 3, "S²": 3.76, "highest_filled_level_eV": -3.23, "dipole_D": -1.56, "next_configuration_eV": 0.52, "starts_tried": 65}, {"distance_Å": 1.5, "screening": 0.000853, "electrons": "48 σ, 54 π, 23 δ, 4 φ", "spin": 3, "S²": 3.76, "highest_filled_level_eV": -2.68, "dipole_D": -1.62, "next_configuration_eV": 0.07, "starts_tried": 63}, {"distance_Å": 1.6, "screening": 0.000574, "electrons": "48 σ, 55 π, 22 δ, 4 φ", "spin": 3, "S²": 3.77, "highest_filled_level_eV": -2.78, "dipole_D": -1.34, "spin_in_other_methods": {"Hartree–Fock": 5}, "next_configuration_eV": 0.29, "starts_tried": 61}, {"distance_Å": 1.8, "screening": 0.000218, "electrons": "48 σ, 56 π, 21 δ, 4 φ", "spin": 1, "S²": 0.76, "highest_filled_level_eV": -2.87, "dipole_D": -1.18, "spin_in_other_methods": {"Hartree–Fock": 5}, "next_configuration_eV": 0.23, "starts_tried": 67}, {"distance_Å": 2.0, "screening": 3.46e-05, "electrons": "48 σ, 56 π, 21 δ, 4 φ", "spin": 1, "S²": 0.81, "highest_filled_level_eV": -2.59, "dipole_D": -2.4, "next_configuration_eV": 0.14, "starts_tried": 65}, {"distance_Å": 2.2, "screening": -5.9e-05, "electrons": "49 σ, 56 π, 20 δ, 4 φ", "spin": 1, "S²": 0.77, "highest_filled_level_eV": -2.95, "dipole_D": -4.73, "next_configuration_eV": 0.29, "starts_tried": 63}, {"distance_Å": 2.4, "screening": -9.82e-05, "electrons": "49 σ, 56 π, 20 δ, 4 φ", "spin": 1, "S²": 0.76, "highest_filled_level_eV": -2.96, "dipole_D": -4.56, "spin_in_other_methods": {"Hartree–Fock": 5}, "next_configuration_eV": 0.22, "starts_tried": 60}]}, "convergence_with_the_basis": [{"distance_Å": 0.6, "r²SCAN_eV": {"double_zeta": 2326.8, "triple_zeta": 2289.1, "quadruple_zeta": 2273.4}, "triple_over_quadruple_in_%": 0.7}, {"distance_Å": 1.0, "r²SCAN_eV": {"double_zeta": 307.0, "triple_zeta": 298.2, "quadruple_zeta": 294.8}, "triple_over_quadruple_in_%": 1.1}, {"distance_Å": 1.5, "r²SCAN_eV": {"double_zeta": 34.04, "triple_zeta": 33.61, "quadruple_zeta": 32.83}, "triple_over_quadruple_in_%": 2.4}, {"distance_Å": 1.8, "r²SCAN_eV": {"double_zeta": 7.339, "triple_zeta": 7.158, "quadruple_zeta": 6.961}, "triple_over_quadruple_in_%": 2.8}], "against_VASP": {"about": "How close VASP's PAW files can come. These are other runs than those above: r²SCAN without spin and with Fermi smearing of 0.3 eV, for the pair and its atoms, so that both codes treat spin and occupations alike. The values are free energies. VASP had its PBE-made files, a cubic box of 11 Å and the stated cutoff. Its error is against PySCF with all electrons, and includes those of its frozen cores, its overlapping spheres, its cutoff and its box, and that of PySCF's basis. The box's reached 3.5% in tests with Cs, at 3 eV. VASP's error is given as a percentage only where the all-electron repulsion is over 3 eV. A null is a run that didn't converge or finish, as VASP's may not where its spheres overlap far.", "values": [{"distance_Å": 1.1, "all_electrons_eV": 190.2, "VASP_eV": {"La_s and Hf at 400 eV": 62.95, "La and Hf_pv at 400 eV": 118.3, "La_GW and Hf_sv_GW at 900 eV": 186.2}, "error_in_%": {"La_s and Hf at 400 eV": -66.9, "La and Hf_pv at 400 eV": -37.8, "La_GW and Hf_sv_GW at 900 eV": -2.1}}, {"distance_Å": 1.2, "all_electrons_eV": 123.3, "VASP_eV": {"La_s and Hf at 400 eV": 44.62, "La and Hf_pv at 400 eV": 91.63, "La_GW and Hf_sv_GW at 900 eV": 125.9}, "error_in_%": {"La_s and Hf at 400 eV": -63.8, "La and Hf_pv at 400 eV": -25.7, "La_GW and Hf_sv_GW at 900 eV": 2.1}}, {"distance_Å": 1.3, "all_electrons_eV": 80.18, "VASP_eV": {"La_s and Hf at 400 eV": 31.79, "La and Hf_pv at 400 eV": 70.27, "La_GW and Hf_sv_GW at 900 eV": 84.51}, "error_in_%": {"La_s and Hf at 400 eV": -60.4, "La and Hf_pv at 400 eV": -12.4, "La_GW and Hf_sv_GW at 900 eV": 5.4}}, {"distance_Å": 1.4, "all_electrons_eV": 52.01, "VASP_eV": {"La_s and Hf at 400 eV": 22.77, "La and Hf_pv at 400 eV": 50.52, "La_GW and Hf_sv_GW at 900 eV": 55.68}, "error_in_%": {"La_s and Hf at 400 eV": -56.2, "La and Hf_pv at 400 eV": -2.9, "La_GW and Hf_sv_GW at 900 eV": 7.1}}, {"distance_Å": 1.5, "all_electrons_eV": 33.38, "VASP_eV": {"La_s and Hf at 400 eV": 16.13, "La and Hf_pv at 400 eV": 34.16, "La_GW and Hf_sv_GW at 900 eV": 35.86}, "error_in_%": {"La_s and Hf at 400 eV": -51.7, "La and Hf_pv at 400 eV": 2.3, "La_GW and Hf_sv_GW at 900 eV": 7.4}}, {"distance_Å": 1.6, "all_electrons_eV": 20.88, "VASP_eV": {"La_s and Hf at 400 eV": 10.86, "La and Hf_pv at 400 eV": 21.81, "La_GW and Hf_sv_GW at 900 eV": 22.36}, "error_in_%": {"La_s and Hf at 400 eV": -48.0, "La and Hf_pv at 400 eV": 4.5, "La_GW and Hf_sv_GW at 900 eV": 7.1}}, {"distance_Å": 1.8, "all_electrons_eV": 6.738, "VASP_eV": {"La_s and Hf at 400 eV": 3.242, "La and Hf_pv at 400 eV": 7.002, "La_GW and Hf_sv_GW at 900 eV": 7.153}, "error_in_%": {"La_s and Hf at 400 eV": -51.9, "La and Hf_pv at 400 eV": 3.9, "La_GW and Hf_sv_GW at 900 eV": 6.2}}, {"distance_Å": 2.0, "all_electrons_eV": 0.517, "VASP_eV": {"La_s and Hf at 400 eV": -0.759, "La and Hf_pv at 400 eV": 0.517, "La_GW and Hf_sv_GW at 900 eV": 0.589}}, {"distance_Å": 2.2, "all_electrons_eV": -1.964, "VASP_eV": {"La_s and Hf at 400 eV": -2.412, "La and Hf_pv at 400 eV": -1.996, "La_GW and Hf_sv_GW at 900 eV": -1.981}}, {"distance_Å": 2.4, "all_electrons_eV": -2.805, "VASP_eV": {"La_s and Hf at 400 eV": -2.966, "La and Hf_pv at 400 eV": -2.819, "La_GW and Hf_sv_GW at 900 eV": -2.825}}]}, "notes_on_the_results": {"doubts": ["At 1.8 Å MP2 is over 1.5 eV and over 10% from CCSD(T), so its second order isn't enough there."]}, "run_times": ["a free atom's levels in PySCF, in r²SCAN and then Hartree–Fock, to choose its frozen core, 2 runs (1 atoms): 20 to 38 s each on 16 vCPUs (AMD EPYC).", "all-electron runs of a free atom in PySCF: a search of its configurations in r²SCAN, and then LDA, PBE0, ωB97M-V, Hartree–Fock, MP2 and CCSD(T), 2 runs (1 atoms): 657 to 1,109 s each on 16 vCPUs (AMD EPYC, Intel Xeon).", "all-electron runs of the pair at each distance in PySCF: a search of its configurations in r²SCAN, and then LDA, PBE0, ωB97M-V, Hartree–Fock, MP2 and CCSD(T) (2 atoms): 30,596 s on 32 vCPUs (Intel Xeon).", "a search of the pair's configurations, in all-electron Hartree–Fock in PySCF (2 atoms): 15,065 s on 32 vCPUs (Intel Xeon).", "all-electron runs of a free atom in PySCF, from each high-spin filling of its s and d orbitals: r²SCAN, LDA, PBE0, ωB97M-V, Hartree–Fock, MP2 and CCSD(T), 2 runs (1 atoms): 282 to 570 s each on 16 vCPUs (AMD EPYC).", "all-electron r²SCAN single points without spin in PySCF, of the pair and its atoms (2 atoms): 523 s on 16 vCPUs (AMD EPYC)."]}